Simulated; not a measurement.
{"title": "On ScF₃(100) at its fivefold site, one Sc atom takes 3 OH in exchange for the surface's halide", "sort": "ligand exchange", "process": "A model of a step in thermal atomic layer etching. Materials and reagents are varied systematically, so this pair needn't be a known or workable etch.", "surface": "ScF₃(100) at its fivefold site. The reacting atom is one of the top Sc atoms, chosen for its low coordination. It starts with 5 F as neighbours, of which no F is terminal.", "notation": "Each energy is that of its equation's right side less the left, so it's negative where energy is released. What isn't in square brackets is a gas.", "series": [{"series": "On fluorides and fluorinated surfaces, a metal atom takes 3 OH in exchange for the surface's halide", "what_changes": "the surface", "here": "ScF₃(100) at its fivefold site"}, {"series": "On ScF₃(100) at its fivefold site, one Sc atom takes 3 of an anionic ligand in exchange for the surface's halide", "what_changes": "the ligand", "here": "OH"}, {"series": "On ScF₃(100) at its fivefold site, one Sc atom takes one OH after another", "what_changes": "their number", "here": 3}, {"series": "On fluorides and fluorinated surfaces, a metal atom takes as many OH as its valence", "what_changes": "the surface", "here": "ScF₃(100) at its fivefold site"}], "method": {"slab": "The slab was cut from the crystal, at r²SCAN+rVV10's lattice, as a stoichiometric and nonpolar one whose ending the learned potential PET-MAD chose. Both its sides were relaxed in r²SCAN+rVV10 before its lowest atoms were held. For this record DFT relaxed all but the 35 held atoms of the slab's 120 (Sc₃₀F₉₀), in a periodic cell of 12.72 by 12.72 Å at 90° (1.62 nm²) that is 32.5 Å high.", "dft": "Plane-wave PAW DFT in our DFT code, with a cutoff of 570 eV (around which the plane waves fade out), the Γ point alone, Gaussian smearing of 0.02 eV and a dipole correction. Each gas is one molecule in a box, at the same cutoff. Structures were converged on r²SCAN+rVV10's own forces, to 0.03 eV/Å unless a doubt says otherwise, by our optimiser, in which a learned potential only chooses the next point. Each energy is then a single point with a search for lower electronic states, magnetic ones included. The values in HSE06-D3(BJ), rev-vdW-DF2, RPBE and ωB97M-V are such single points on r²SCAN+rVV10's structures, and not those methods' own minima or saddles. RPBE has no dispersion term, so can put a state that dispersion binds, as it does a large adsorbed molecule, far too high.", "search": "Each changed surface was searched with the potential PET-MAD-S 1.6, learned from r²SCAN without spin, with D3(BJ) added, in 432 to 528 relaxations from random starts, short hot dynamics, ligands placed anew and hops of anions. Only forms in which every ligand is whole and bonded to the reacting atom, and no other metal atom has moved by over 1.6 Å, were counted. Those counts include a deeper search, from new starts and with more moves of anions, for the surface with 2 OH on its Sc atom and 2 F fewer, the surface with 3 OH on its Sc atom and 3 F fewer and the surface without its Sc atom and 3 F. The vacancy was also searched without the limit on moves. More starts were then made from these states' forms and their relatives' (with other ligands, or more or fewer, on this slab or a like one), and most were first relaxed and ranked with a second learned potential. Such a start led DFT to the given form of [the surface without its Sc atom and 3 F] and [the surface without its Sc atom and 3 F, with its other metal atoms free to change sites]. This record's counts and times leave out that ranking, and the starts that weren't kept. Molecules' shapes and spins were searched with the learned potential OrbMol-v2. DFT relaxed the lowest one or few of each, and its own lowest is given. A lower form may exist.", "crystal": "The bulk crystal is ScF₃ in the space group Pm-3m, relaxed in r²SCAN+rVV10, with a 5×5×5 mesh of k-points."}, "known_errors": ["This sort missed our check against the temperatures at which chlorosilanes and TiCl₄ begin to etch fluoride powders, which tests only an order. Over 17 cases, the energy of an atom's whole removal from one flat face in r²SCAN+rVV10 put 28 of 38 like pairs (74%) in the measured order, where the mark was 75% and chance gives 50%. Those cases rest on seven slabs, and no other ligand or sort of surface was tested.", "A search with twice the effort and another seed led DFT to a form of one of the changed surfaces over 0.1 eV lower in 11 of 46 repeated cases (by up to 1.33 eV). Those repeats were made without any deeper search. On halides, slabs with 1.5 to 2.1 times the atoms changed 12 cases' energies by 0.076 eV on average (2.1% of their mean size), and by at most 0.22. VASP, on the same structures and where it found the same total moments, changed 26 cases' energies by 0.035 eV on average (1.3% of their mean size), and by at most 0.18. A finer k-mesh changed 24 cases' energies by 0.007 eV on average (0.2% of their mean size), and by at most 0.08.", "With two or more ligands on the atom, one search alone can miss a far lower form. ", "Molecules and crystals passed our check of the changes between like cases, against measured or tabulated enthalpies, which include the vibrations that these energies lack. r²SCAN+rVV10's mean errors, with their shares of the enthalpies' mean size, were 0.17 eV (5%) for 19 sublimations of halides, 0.10 eV (9%) for 13 gaseous dimers and adducts, 0.31 eV (33%) for 9 gas reactions that each exchange two to four F for Cl (half of it from InF₃ alone) and 0.33 eV (35%) for 4 reactions that form gaseous acetylacetonates. In the first two groups its values mostly lie above the enthalpies. On r²SCAN+rVV10's structures the four shares were 4, 8, 50 and 52% in HSE06-D3(BJ); 11, 10, 39 and 46% in rev-vdW-DF2; 43, 42, 41 and 53% in RPBE; 4, 5, 35 and 24% in ωB97M-V.", "Energies are electronic ones, extrapolated to no smearing, with no zero-point, thermal or entropy terms and no spin–orbit coupling. They hold for this slab and coverage, and the slab's size wasn't varied for this case.", "These are differences between minima. No barrier was calculated, nor any decomposition of the ligands, and each gas is the one written molecule, though some would condense or form larger ones."], "doubts": ["Some of these results are doubtful; see the notes after them."], "values": [{"quantity": "energy to take up the last ligand from its acid", "definition": "[the surface with 2 OH on its Sc atom and 2 F fewer] + H₂O → [the surface with 3 OH on its Sc atom and 3 F fewer] + HF", "eV": {"r²SCAN+rVV10": 0.6, "HSE06-D3(BJ)": 0.58, "rev-vdW-DF2": 0.58, "RPBE": 0.67, "ωB97M-V": 0.6}, "agreement": "The 4 methods with dispersion agree on the sign, and span 0.02 eV, or 3% of r²SCAN+rVV10's value. RPBE, without dispersion, has the same sign as r²SCAN+rVV10."}, {"quantity": "energy for the atom to leave with its ligands", "definition": "[the surface with 3 OH on its Sc atom and 3 F fewer] → [the surface without its Sc atom and 3 F] + Sc(OH)₃", "eV": {"r²SCAN+rVV10": 5.39, "HSE06-D3(BJ)": 5.74, "rev-vdW-DF2": 5.09, "RPBE": 4.57, "ωB97M-V": 5.39}, "agreement": "The 4 methods with dispersion agree on the sign, and span 0.65 eV, or 12% of r²SCAN+rVV10's value. RPBE, without dispersion, has the same sign as r²SCAN+rVV10."}, {"quantity": "energy for the atom to leave as its plain halide", "definition": "[the starting surface] → [the surface without its Sc atom and 3 F] + ScF₃", "eV": {"r²SCAN+rVV10": 5.04, "HSE06-D3(BJ)": 5.53, "rev-vdW-DF2": 4.78, "RPBE": 4.57, "ωB97M-V": 5.09}, "agreement": "The 4 methods with dispersion agree on the sign, and span 0.75 eV, or 15% of r²SCAN+rVV10's value. RPBE, without dispersion, has the same sign as r²SCAN+rVV10."}, {"quantity": "energy of the whole removal from this site", "definition": "[the starting surface] + 3 H₂O → [the surface without its Sc atom and 3 F] + Sc(OH)₃ + 3 HF", "eV": {"r²SCAN+rVV10": 6.95, "HSE06-D3(BJ)": 7.34, "rev-vdW-DF2": 6.63, "RPBE": 6.55, "ωB97M-V": 6.87}, "agreement": "The 4 methods with dispersion agree on the sign, and span 0.71 eV, or 10% of r²SCAN+rVV10's value. RPBE, without dispersion, has the same sign as r²SCAN+rVV10."}, {"quantity": "energy of the vacancy's healing", "definition": "[the surface without its Sc atom and 3 F] → [the surface without its Sc atom and 3 F, with its other metal atoms free to change sites]", "eV": {"r²SCAN+rVV10": -0.47, "HSE06-D3(BJ)": -0.46, "rev-vdW-DF2": -0.44, "ωB97M-V": -0.5}}, {"quantity": "energy of the whole removal from the bulk crystal", "definition": "[one Sc atom's share of the bulk crystal] + 3 H₂O → Sc(OH)₃ + 3 HF", "eV": {"r²SCAN+rVV10": 5.67, "HSE06-D3(BJ)": 5.51, "rev-vdW-DF2": 5.12, "RPBE": 4.46, "ωB97M-V": 5.57}, "agreement": "The 4 methods with dispersion agree on the sign, and span 0.55 eV, or 10% of r²SCAN+rVV10's value. RPBE, without dispersion, has the same sign as r²SCAN+rVV10."}], "notes": ["With 2 OH, 1 OH lies under the surface, and no way there was calculated. So that state's energy isn't that of binding on top.", "With 3 OH, 1 OH lies under the surface, and no way there was calculated. So that state's energy isn't that of binding on top.", "The energies of leaving and removal are to the vacancy at the atom's own site. Adding the energy of healing gives them once its neighbours have moved. The healed form includes a wider rearrangement of the slab."], "states": {"about": "All of these are r²SCAN+rVV10's, unless a key names another method. An atom's number is its place in the cell, and a bonded neighbour is any atom within about 1.3 times the sum of the covalent radii. A slab's gap and edges are those of the whole thin slab at its k-points, surface states and underside included, so they aren't the material's own. Where a molecule has no bound empty level, its LUMO is a state of its box. The dipole is the whole cell's, and is positive where its positive end is on top. Numbers differ from state to state. Positions are those of the reacting atom, its ligands and their bonded neighbours, or of the atoms around a vacancy, with the vacuum along +z.", "each": [{"state": "the starting surface", "formula": "Sc₃₀F₉₀", "bonded_neighbours_Å": {"Sc23": "F70 1.92, F97 1.98, F98 1.99, F99 1.99, F92 1.99"}, "bonds_that_tie_it_to_the_surface_Å": {"Sc23": [1.92, 1.98, 1.99, 1.99, 1.99]}, "bader_charges_e": {"Sc23": 2.27}, "gap_eV": {"r²SCAN+rVV10": 5.96, "HSE06-D3(BJ)": 7.66}, "band_edges_from_the_vacuum_eV": {"r²SCAN+rVV10": {"highest_filled": -10.08, "lowest_empty": -4.12}, "HSE06-D3(BJ)": {"highest_filled": -11.18, "lowest_empty": -3.52}}, "dipole_e_Å": 0.01, "positions_Å": "Sc23 8.91 1.27 15.91; F70 8.82 1.41 13.99; F92 10.78 0.63 16.08; F97 9.55 3.12 16.28; F98 7.06 1.87 16.30; F99 8.31 -0.61 16.11"}, {"state": "the surface with 2 OH on its Sc atom and 2 F fewer", "formula": "Sc₃₀H₂O₂F₈₈", "other_starts_relaxed_by_dft_lie_higher_by_eV": [0.07, 0.19, 0.22], "bonded_neighbours_Å": {"Sc23": "F98 2.01, F92 2.03, F70 2.03, F97 2.12, O119 2.08, O121 2.17"}, "bonds_that_tie_it_to_the_surface_Å": {"Sc23": [2.01, 2.03, 2.03, 2.12]}, "ligands'_bonds_to_metal_atoms_Å": ["OH: O119–Sc23 2.08, O119–Sc24 2.03", "OH: O121–Sc23 2.17, O121–Sc24 2.09"], "rise_from_its_starting_place_Å": 0.02, "bader_charges_e": {"Sc23": 2.25, "O119": -1.26, "O121": -1.27, "sum over the ligands": -1.33}, "gap_eV": {"r²SCAN+rVV10": 5.1, "HSE06-D3(BJ)": 6.66}, "dipole_e_Å": 0.36}, {"state": "the surface with 3 OH on its Sc atom and 3 F fewer", "formula": "Sc₃₀H₃O₃F₈₇", "other_starts_relaxed_by_dft_lie_higher_by_eV": [0.07, 0.13, 0.23], "bonded_neighbours_Å": {"Sc23": "F70 2.03, F92 2.05, F97 2.15, O122 2.06, O118 2.09, O120 2.18"}, "bonds_that_tie_it_to_the_surface_Å": {"Sc23": [2.03, 2.05, 2.15]}, "ligands'_bonds_to_metal_atoms_Å": ["OH: O118–Sc23 2.09, O118–Sc24 2.05", "OH: O120–Sc23 2.18, O120–Sc24 2.07", "OH: O122–Sc23 2.06, O122–Sc26 2.09"], "rise_from_its_starting_place_Å": 0.01, "bader_charges_e": {"Sc23": 2.23, "O118": -1.26, "O120": -1.27, "O122": -1.26, "sum over the ligands": -2.01}, "gap_eV": {"r²SCAN+rVV10": 4.98, "HSE06-D3(BJ)": 6.55}, "band_edges_from_the_vacuum_eV": {"r²SCAN+rVV10": {"highest_filled": -8.67, "lowest_empty": -3.69}, "HSE06-D3(BJ)": {"highest_filled": -9.61, "lowest_empty": -3.06}}, "dipole_e_Å": 0.39, "positions_Å": "Sc23 8.70 1.02 15.92; Sc24 7.62 -2.21 16.06; Sc26 5.08 2.65 16.35; F70 8.86 1.55 13.97; F92 10.68 0.48 15.93; F97 9.53 2.97 16.26; O118 7.54 -0.45 15.00; H119 7.35 -0.36 14.06; O120 8.47 -0.72 17.21; H121 9.17 -0.91 17.84; O122 7.05 2.04 16.63; H123 7.34 2.60 17.37"}, {"state": "H₂O", "formula": "H₂O", "bonded_neighbours_Å": {"H1": "O2 0.96"}, "bader_charges_e": {"H1": 0.57, "O2": -1.14}}, {"state": "HF", "formula": "HF", "bonded_neighbours_Å": {"H1": "F2 0.92"}, "bader_charges_e": {"H1": 0.72, "F2": -0.72}}, {"state": "the surface without its Sc atom and 3 F", "formula": "Sc₂₉F₈₇", "other_starts_relaxed_by_dft_lie_higher_by_eV": [0.4, 0.5, 0.62, 0.79], "bonded_neighbours_Å": {"Sc13": "F39 1.91, F69 2.00, F68 2.00, F70 2.00, F61 2.01", "Sc25": "F100 1.99, F109 2.03, F77 2.04, F90 2.04, F99 2.08, F101 2.21", "Sc23": "F97 2.00, F108 2.01, F95 2.02, F71 2.03, F92 2.11, F96 2.16", "Sc24": "F74 1.98, F98 2.00, F94 2.00, F108 2.13, F97 2.13, F99 2.14", "Sc28": "F86 2.00, F105 2.01, F106 2.03, F89 2.04, F109 2.11, F100 2.14", "F95": "Sc23 2.02, Sc22 2.11", "F90": "Sc25 2.04, Sc29 2.09"}, "gap_eV": {"r²SCAN+rVV10": 5.6, "HSE06-D3(BJ)": 7.32}, "dipole_e_Å": 0.18, "positions_Å": "Sc13 8.92 1.25 11.89; Sc23 7.74 -3.77 15.88; Sc24 6.18 -6.68 15.83; Sc25 3.96 2.60 15.89; Sc28 1.01 4.07 15.81; F90 2.55 1.25 15.30; F95 9.05 -5.18 15.27"}, {"state": "Sc(OH)₃", "formula": "ScH₃O₃", "bonded_neighbours_Å": {"Sc1": "O6 1.87, O4 1.87, O2 1.87"}, "bader_charges_e": {"Sc1": 2.12, "O2": -1.3, "O4": -1.3, "O6": -1.3}, "homo_lumo_gap_eV": {"r²SCAN+rVV10": 4.88, "HSE06-D3(BJ)": 5.98}, "positions_Å": "Sc1 8.24 7.62 8.30; O2 10.00 7.12 8.68; H3 10.91 6.88 8.85; O4 6.81 6.60 8.96; H5 6.08 6.09 9.29; O6 7.90 9.14 7.25; H7 7.73 9.91 6.71"}, {"state": "ScF₃", "formula": "ScF₃", "bonded_neighbours_Å": {"Sc1": "F3 1.84, F4 1.84, F2 1.84"}, "bader_charges_e": {"Sc1": 2.16, "F4": -0.72}}, {"state": "the surface without its Sc atom and 3 F, with its other metal atoms free to change sites", "formula": "Sc₂₉F₈₇", "other_starts_relaxed_by_dft_lie_higher_by_eV": [0.77, 0.79, 0.99, 1.0, 1.0, 1.1, 1.26], "bonded_neighbours_Å": {"Sc29": "F69 1.92, F96 1.96, F97 2.02, F91 2.02, F95 2.12", "F95": "Sc22 2.11, Sc29 2.12", "F69": "Sc29 1.92, Sc13 2.10", "F97": "Sc29 2.02, Sc23 2.17", "F96": "Sc29 1.96, Sc25 2.12", "F91": "Sc29 2.02, Sc26 2.12", "Sc26": "F81 1.95, F103 2.03, F104 2.04, F98 2.08, F109 2.09, F91 2.12", "Sc21": "F63 1.96, F105 2.04, F93 2.07, F107 2.10, F108 2.10, F92 2.10"}, "gap_eV": {"r²SCAN+rVV10": 5.53, "HSE06-D3(BJ)": 7.13}, "dipole_e_Å": 1.14}]}, "notes_on_the_results": {"doubts": ["In the surface without its Sc atom and 3 F, 3 atoms that lay over 6 Å from the site have moved by over 0.9 Å, so its energy includes a wider rearrangement, and may depend on the cell.", "Against the bulk crystal the vacancy costs 1.28 eV in r²SCAN+rVV10 but 1.83 in HSE06-D3(BJ), so its form may be peculiar to the former."]}, "run_times": ["r²SCAN+rVV10 relaxation in our DFT code, with the learned potential PET-MAD choosing the steps, 23 runs (116 to 123 atoms): 44 to 144 s each on 16 vCPUs (AMD EPYC, AMD EPYC 9755, Intel Xeon).", "r²SCAN+rVV10 single point in our DFT code, with a search for lower electronic states, 23 runs (116 to 123 atoms): 87 to 458 s each on 16 vCPUs (AMD EPYC, AMD EPYC 9755, Intel Xeon).", "search for low forms with the learned potential PET-MAD and D3(BJ), 7 runs (116 to 123 atoms): 1,003 to 2,741 s each on 16 vCPUs (AMD EPYC, Intel Xeon).", "search for low forms with the learned potential PET-MAD and D3(BJ), 3 runs (116 to 120 atoms): 1,536 to 3,007 s each on 32 vCPUs (AMD EPYC).", "rev-vdW-DF2 single point in our DFT code, with a search for lower electronic states, 5 runs (116 to 123 atoms): 55 to 147 s each on 16 vCPUs (AMD EPYC, AMD EPYC 9755, Intel Xeon).", "RPBE single point in our DFT code, with a search for lower electronic states, 5 runs (116 to 123 atoms): 38 to 95 s each on 16 vCPUs (AMD EPYC, AMD EPYC 9755, Intel Xeon, Intel Xeon 6975P-C).", "HSE06-D3(BJ) single point in our DFT code, with a search for lower electronic states, 4 runs (116 to 122 atoms): 18 to 24 s each on one H100.", "ωB97M-V single point in our DFT code, with a search for lower electronic states (120 atoms): 54 s on one H200.", "ωB97M-V single point in our DFT code, with a search for lower electronic states, 3 runs (116 to 122 atoms): 52 to 59 s each on one H100.", "HSE06-D3(BJ) single point in our DFT code, with a search for lower electronic states (123 atoms): 1,310 s on 16 vCPUs (Intel Xeon).", "a run of our DFT code that needed more memory (123 atoms): 642 s on 16 vCPUs (AMD EPYC).", "ωB97M-V single point in our DFT code, with a search for lower electronic states (123 atoms): 1,417 s on 32 vCPUs (AMD EPYC).", "search for a molecule's low forms with the learned potential OrbMol-v2, 4 runs (2 to 7 atoms): 8 to 19 s each on 8 vCPUs (AMD EPYC).", "r²SCAN+rVV10 relaxation of a molecule in our DFT code, with the learned potential OrbMol-v2 choosing the steps, 4 runs (2 to 7 atoms): 12 to 56 s each on 16 vCPUs (AMD EPYC, Intel Xeon).", "r²SCAN+rVV10 single point of a molecule in our DFT code, with a search for lower electronic states, 4 runs (2 to 7 atoms): 32 to 65 s each on 8 vCPUs (AMD EPYC).", "rev-vdW-DF2 single point of a molecule in our DFT code, with a search for lower electronic states, 4 runs (2 to 7 atoms): 18 to 36 s each on 8 vCPUs (AMD EPYC).", "RPBE single point of a molecule in our DFT code, with a search for lower electronic states, 4 runs (2 to 7 atoms): 9 to 23 s each on 8 vCPUs (AMD EPYC).", "HSE06-D3(BJ) single point of a molecule in our DFT code, with a search for lower electronic states, 4 runs (2 to 7 atoms): 19 to 51 s each on 8 vCPUs (AMD EPYC).", "ωB97M-V single point of a molecule in our DFT code, with a search for lower electronic states, 3 runs (2 to 4 atoms): 60 to 66 s each on 8 vCPUs (AMD EPYC).", "a run of our DFT code that needed more memory (7 atoms): 100 s on 8 vCPUs (AMD EPYC).", "ωB97M-V single point of a molecule in our DFT code, with a search for lower electronic states (7 atoms): 15 s on one H100.", "r²SCAN+rVV10 single point of the bulk crystal in our DFT code, with a search for lower electronic states (4 atoms): 5 s on 16 vCPUs (AMD EPYC).", "rev-vdW-DF2 single point of the bulk crystal in our DFT code, with a search for lower electronic states (4 atoms): 4 s on 16 vCPUs (AMD EPYC).", "RPBE single point of the bulk crystal in our DFT code, with a search for lower electronic states (4 atoms): 5 s on 16 vCPUs (AMD EPYC).", "HSE06-D3(BJ) single point of the bulk crystal in our DFT code, with a search for lower electronic states (4 atoms): 13 s on one H200.", "ωB97M-V single point of the bulk crystal in our DFT code, with a search for lower electronic states (4 atoms): 16 s on one H200."]}